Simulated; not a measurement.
{"material": "I4/mcm Ta₅Ge₃(110) on Fm-3m ThN(110)", "family": "joints between two conductors", "design": {"substrate": "ThN", "film": "Ta5Ge3", "fit": 1}, "method": "One abrupt interface between two stoichiometric slabs in vacuum, at 0 K, with the film strained to the substrate. Indices are on the axes of each space group's standard setting. Each crystal was relaxed beforehand in r²SCAN+rVV10 in VASP. The learned potential PET-MAD ranked its faces and endings, and with D3 chose the arrangement, and but for magnetic metals and some other magnets set the film's thinning and inner displacements and each slab's far face, which DFT holds as they are. r²SCAN+rVV10 in our DFT code (PAW, 480 eV, dipole correction) relaxed up to 6 Å on each side of the interface, and the same atoms of each slab alone, for up to three pairs of endings. The values are those of the pair with the highest work of separation less the cost of its two cuts, which is the potential's less what the bare slabs gain in DFT.", "check_against_measurements": {"summary": "The works were compared with published values for 30 pairs. The 6 pairs of solid elements, whose values rest on estimated surface energies, were 0.27 J/m² off (root mean square), but the 24 of a metal on a carbide, nitride or boride, mostly measured as liquid drops and then raised by 28% (the median by which the solid metals' calculated surface energies exceed their liquids' measured surface tensions), were 1.3 J/m² too high on average, and their differences hardly beat predicting none (1.15 against 1.26 J/m²). The work functions of 41 faces, nearly all of elements, were 0.31 eV off, and 0.11 eV too low on average. Works between other compounds, and the distance, are unchecked. About a fifth of the library was added after this comparison: most of its magnets, ordered alloys and semimetals, every crystal of over 24 atoms, and those with Pr, Nd or a noble gas.", "properties": {"work of separation": {"bar": "missed, with an error in a change of 1.18 J/m², against a bar of 0.45 and 1.44 for predicting no change", "least_change_taken_as_resolved": "1.45 J/m²"}, "contact potential": {"bar": "missed, with an error in a change of 0.41 eV, against a bar of 0.30 and 0.82 for predicting no change", "least_change_taken_as_resolved": "0.45 eV"}}}, "warnings": ["Nothing tests how far the two crystals would react in time, or whether this interface could be grown. Other faces, endings or oxygen contents can give very different values."], "substrate": {"formula": "ThN", "space_group": "Fm-3m", "lattice_lengths_A": [5.16, 5.16, 5.16], "face": "(110)", "cells_in_the_ending": 1, "outer_planes_before_relaxing": "ThN, ThN at 1.8 Å", "on_the_relaxed_bare_face": "each element's outermost atom lies at a depth of 0.0 Å for Th and 0.4 Å for N", "bare_work_function_eV": 3.02}, "film": {"formula": "Ta5Ge3", "space_group": "I4/mcm", "lattice_lengths_A": [10.078, 10.078, 5.142], "face": "(110)", "cells_in_the_ending": 1, "outer_planes_before_relaxing": "Ta₂Ge, Ta₂ at 1.1 Å, Ta₂Ge₂ at 2.5 Å", "on_the_relaxed_bare_face": "each element's outermost atom lies at a depth of 0.0 Å for Ge and 0.2 Å for Ta", "note": "The lattice lengths are the unstrained crystal's, and the bare levels the strained film's.", "bare_work_function_eV": 4.12}, "fit": "2 cells of Ta₅Ge₃(110) on 4 of ThN(110), with [001] along [001], in 75.3 Å² and 120 atoms; the film is strained by +2.4% and +0.4% in the plane and −0.7% along its normal", "values": {"work_of_separation_J_per_m2": 3.44, "shortest_distance_across_A": 2.03, "contact_potential_eV": 1.1}, "standard_errors": {}, "definitions": {"work_of_separation_J_per_m2": "The energy to part the interface into two relaxed slabs, with the film still strained.", "shortest_distance_across_A": "The shortest distance between an atom of the substrate and one of the film.", "contact_potential_eV": "The film's work function less the substrate's, on the bare faces that join."}, "search": ["the learned potential PET-MAD, with D3's dispersion, relaxed 30 placings of 3 pairs of endings, and has a work of separation of 3.35 J/m² for this one", "ThN ends, before relaxing and in one cell of its face, in ThN, ThN at 1.8 Å", "Ta₅Ge₃ ends, before relaxing and in one cell of its face, in Ta₂Ge, Ta₂ at 1.1 Å, Ta₂Ge₂ at 2.5 Å"], "other_endings": ["in the same DFT with Ta₅Ge₃ ending in Ge, Ta₂Ge at 1.1 Å, Ta₂ at 2.1 Å (the cut goes through a plane of Ge₂, and leaves it partly filled, with Ge), which ranks 0.88 J/m² behind: contact potential +1.71 eV and work of separation 2.53 J/m², with a bare work function of 4.73 eV for Ta₅Ge₃ and Ta–N nearest across (its joined cell's furthest atom, of N, moved 0.67 Å)", "in the same DFT with Ta₅Ge₃ ending in Ge₂, Ta₂Ge at 1.1 Å, Ta₂ at 2.1 Å, which ranks 1.03 J/m² behind: contact potential +1.91 eV and work of separation 2.42 J/m², with a bare work function of 4.93 eV for Ta₅Ge₃ and Ge–Th nearest across (its joined cell's furthest atom, of N, moved 0.60 Å)"], "bonding": "shortest distance across 2.03 Å (Ta–N, the film's atom first); contacts within 1.17 times their covalent radii and 0.7 Å of both atoms' shortest: Ta–N 5.3 per nm² at 2.03–2.04 Å, Ge–Th 5.3 per nm² at 2.99–3.00 Å, Ta–Th 5.3 per nm² at 3.28 Å", "structure": {"cell_A": [[0.0, 5.16, 0.0], [-14.596, 0.0, 0.0], [0.0, 0.0, 40.32]], "symbols": "Th N Th N Th N Th N Th N Th N Th N Th N Th N Th N Th N Th N Th N Th N Th N Th N Th N Th N Th N Th N Th N Th N Th N Th N Th N Th N Th N Th N Ge Ge Ta Ta Ge Ta Ta Ta Ta Ge Ge Ta Ta Ge Ta Ta Ge Ge Ta Ta Ge Ta Ta Ta Ta Ge Ge Ta Ta Ge Ta Ta Ge Ge Ta Ta Ge Ta Ta Ta Ta Ge Ge Ta Ta Ge Ta Ta Ge Ge Ta Ta Ge Ta Ta Ta Ta Ge Ge Ta Ta Ge Ta Ta", "substrate_atoms": 56, "positions_from_the_learned_potential_A": [[-10.94, 5.15, 7.29], [-10.94, 2.57, 7.54], [-9.12, 2.57, 8.98], [-9.12, 5.15, 8.87], [-10.95, 5.16, 10.85], [-10.94, 2.58, 10.87], [-9.12, 2.58, 12.61], [-9.12, 0.0, 12.61], [-10.96, 5.08, 14.38], [-10.98, 2.5, 14.44], [-9.13, 2.59, 16.15], [-9.12, 0.02, 16.11], [-10.83, 4.75, 17.89], [-10.89, 2.15, 17.87], [-7.29, 5.15, 7.29], [-7.29, 2.57, 7.54], [-5.47, 2.57, 8.98], [-5.47, 5.15, 8.87], [-7.3, 5.16, 10.85], [-7.29, 2.58, 10.87], [-5.47, 2.58, 12.61], [-5.47, 0.0, 12.61], [-7.28, 0.08, 14.38], [-7.27, 2.68, 14.44], [-5.47, 2.85, 16.3], [-5.47, 0.24, 16.29], [-7.4, 0.42, 17.88], [-7.36, 3.02, 17.86], [-3.65, 5.15, 7.29], [-3.64, 2.57, 7.54], [-1.82, 2.57, 8.98], [-1.82, 5.15, 8.87], [-3.65, 5.16, 10.85], [-3.64, 2.58, 10.87], [-1.82, 2.58, 12.61], [-1.82, 0.0, 12.61], [-3.67, 0.09, 14.38], [-3.68, 2.68, 14.44], [-1.83, 2.59, 16.16], [-1.82, 0.01, 16.11], [-3.53, 0.43, 17.89], [-3.59, 3.03, 17.87], [-14.59, 5.15, 7.29], [-14.59, 2.57, 7.54], [-12.77, 2.57, 8.98], [-12.77, 5.15, 8.87], [-0.0, 5.16, 10.85], [-14.59, 2.58, 10.87], [-12.77, 2.58, 12.61], [-12.77, 0.0, 12.61], [-14.58, 5.08, 14.38], [-14.56, 2.49, 14.44], [-12.77, 2.32, 16.3], [-12.77, 4.94, 16.29], [-0.1, 4.76, 17.88], [-0.06, 2.16, 17.87], [-1.83, 0.02, 33.02], [-1.83, 2.6, 33.03], [-11.31, 3.88, 31.96], [-14.25, 3.88, 31.96], [-12.77, 1.31, 31.95], [-0.69, 1.31, 30.89], [-10.27, 1.3, 30.89], [-12.78, 0.02, 29.5], [-12.78, 2.59, 29.5], [-10.34, 3.89, 29.5], [-0.62, 3.89, 29.5], [-10.23, 1.31, 28.06], [-0.73, 1.31, 28.06], [-12.78, 1.31, 27.14], [-14.26, 3.89, 27.0], [-11.3, 3.89, 27.0], [-1.83, 2.6, 25.96], [-1.83, 0.02, 25.97], [-11.3, 1.37, 24.93], [-14.26, 1.37, 24.94], [-12.78, 3.97, 24.81], [-0.75, 3.96, 23.84], [-10.22, 3.96, 23.84], [-12.78, 2.78, 22.43], [-12.78, 0.2, 22.54], [-10.38, 1.46, 22.4], [-0.59, 1.47, 22.4], [-10.18, 4.12, 21.02], [-0.77, 4.13, 21.02], [-12.77, 4.25, 20.14], [-14.32, 1.86, 19.85], [-11.25, 1.85, 19.85], [-9.13, 2.6, 33.02], [-9.12, 0.02, 33.03], [-4.01, 1.3, 31.96], [-6.95, 1.3, 31.96], [-5.48, 3.89, 31.95], [-7.99, 3.89, 30.89], [-2.97, 3.88, 30.89], [-5.48, 2.6, 29.5], [-5.48, 0.01, 29.5], [-3.04, 1.3, 29.5], [-7.92, 1.31, 29.5], [-2.94, 3.89, 28.06], [-8.03, 3.89, 28.06], [-5.48, 3.89, 27.14], [-6.96, 1.31, 27.0], [-4.0, 1.31, 27.0], [-9.13, 0.02, 25.96], [-9.13, 2.6, 25.97], [-4.0, 3.82, 24.94], [-6.96, 3.82, 24.94], [-5.48, 1.22, 24.81], [-8.05, 1.24, 23.84], [-2.92, 1.23, 23.84], [-5.48, 4.99, 22.54], [-5.48, 2.42, 22.43], [-3.08, 3.73, 22.4], [-7.88, 3.73, 22.4], [-2.89, 1.07, 21.03], [-8.08, 1.06, 21.03], [-5.48, 0.94, 20.14], [-7.02, 3.32, 19.85], [-3.95, 3.33, 19.85]], "relaxed_positions_A": [[-10.94, 5.15, 7.29], [-10.94, 2.57, 7.54], [-9.12, 2.57, 8.98], [-9.12, 5.15, 8.87], [-10.95, 5.16, 10.85], [-10.94, 2.58, 10.87], [-9.12, 2.58, 12.61], [-9.12, 0.0, 12.61], [-10.95, 5.09, 14.42], [-10.97, 2.5, 14.46], [-9.12, 2.58, 16.21], [-9.12, 0.01, 16.2], [-10.87, 4.76, 17.97], [-10.89, 2.16, 17.95], [-7.29, 5.15, 7.29], [-7.29, 2.57, 7.54], [-5.47, 2.57, 8.98], [-5.47, 5.15, 8.87], [-7.3, 5.16, 10.85], [-7.29, 2.58, 10.87], [-5.47, 2.58, 12.61], [-5.47, 0.0, 12.61], [-7.29, 0.07, 14.42], [-7.27, 2.67, 14.45], [-5.47, 2.81, 16.31], [-5.47, 0.18, 16.33], [-7.37, 0.4, 17.97], [-7.36, 3.01, 17.95], [-3.65, 5.15, 7.29], [-3.64, 2.57, 7.54], [-1.82, 2.57, 8.98], [-1.82, 5.15, 8.87], [-3.65, 5.16, 10.85], [-3.64, 2.58, 10.87], [-1.82, 2.58, 12.61], [-1.82, 0.0, 12.61], [-3.66, 0.07, 14.42], [-3.67, 2.67, 14.45], [-1.83, 2.58, 16.21], [-1.83, 0.01, 16.21], [-3.57, 0.4, 17.97], [-3.59, 3.01, 17.95], [-14.59, 5.15, 7.29], [-14.59, 2.57, 7.54], [-12.77, 2.57, 8.98], [-12.77, 5.15, 8.87], [-0.0, 5.16, 10.85], [-14.59, 2.58, 10.87], [-12.77, 2.58, 12.61], [-12.77, 0.0, 12.61], [-14.59, 5.09, 14.42], [-14.57, 2.49, 14.46], [-12.77, 2.35, 16.31], [-12.77, 4.98, 16.33], [-0.08, 4.77, 17.97], [-0.06, 2.16, 17.95], [-1.83, 0.01, 33.12], [-1.82, 2.59, 33.12], [-11.3, 3.87, 32.05], [-14.25, 3.88, 32.05], [-12.77, 1.3, 32.04], [-0.69, 1.3, 30.98], [-10.26, 1.29, 30.98], [-12.77, 0.01, 29.59], [-12.78, 2.58, 29.6], [-10.33, 3.88, 29.59], [-0.62, 3.88, 29.59], [-10.23, 1.3, 28.15], [-0.72, 1.3, 28.15], [-12.77, 1.3, 27.23], [-14.25, 3.88, 27.09], [-11.3, 3.88, 27.09], [-1.83, 2.59, 26.05], [-1.83, 0.01, 26.06], [-11.28, 1.35, 25.02], [-14.27, 1.35, 25.02], [-12.77, 3.95, 24.91], [-0.74, 3.96, 23.91], [-10.22, 3.96, 23.91], [-12.77, 2.77, 22.53], [-12.77, 0.19, 22.62], [-10.39, 1.46, 22.48], [-0.56, 1.46, 22.48], [-10.18, 4.11, 21.11], [-0.77, 4.11, 21.11], [-12.77, 4.25, 20.23], [-14.31, 1.87, 19.93], [-11.24, 1.86, 19.93], [-9.12, 2.59, 33.12], [-9.12, 0.01, 33.12], [-4.0, 1.29, 32.05], [-6.95, 1.29, 32.05], [-5.47, 3.88, 32.04], [-7.99, 3.88, 30.98], [-2.96, 3.87, 30.98], [-5.48, 2.59, 29.59], [-5.48, 0.0, 29.6], [-3.04, 1.3, 29.59], [-7.92, 1.3, 29.59], [-2.93, 3.88, 28.15], [-8.02, 3.88, 28.15], [-5.47, 3.88, 27.23], [-6.95, 1.3, 27.09], [-4.0, 1.3, 27.09], [-9.13, 0.01, 26.05], [-9.13, 2.59, 26.06], [-3.98, 3.83, 25.02], [-6.97, 3.83, 25.02], [-5.48, 1.23, 24.91], [-8.03, 1.22, 23.91], [-2.92, 1.22, 23.91], [-5.48, 4.99, 22.62], [-5.48, 2.41, 22.53], [-3.09, 3.71, 22.48], [-7.86, 3.71, 22.48], [-2.88, 1.07, 21.11], [-8.07, 1.07, 21.11], [-5.48, 0.93, 20.23], [-7.01, 3.31, 19.93], [-3.94, 3.31, 19.93]], "largest_force_eV_per_A": 0.068}, "run_times": ["structure search with the learned potential PET-MAD and D3 (120 atoms): 221 s on 16 vCPUs (AMD EPYC).", "r²SCAN+rVV10 relaxation of a slab in our DFT code, 6 runs (64 to 120 atoms): 135 to 872 s each on 16 vCPUs (AMD EPYC).", "r²SCAN+rVV10 single point of a slab in our DFT code, 6 runs (64 to 120 atoms): 50 to 275 s each on 16 vCPUs (AMD EPYC, Intel Xeon).", "r²SCAN+rVV10 relaxation of a slab in our DFT code (56 atoms): 264 s on 16 vCPUs (AMD EPYC).", "r²SCAN+rVV10 single point of a slab in our DFT code (56 atoms): 113 s on 16 vCPUs (AMD EPYC)."]}